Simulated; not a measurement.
{"formula": "MnCoCuZn", "space_group": "F-43m", "property": "relaxed structure and formation energy", "method": {"name": "r²SCAN", "program": "dft", "known_error": "On magnetic metals in our tests, it missed measured formation enthalpies by 0.08 eV per atom and volumes by 2% on average. Its competing phases and elements may have used any of our builds. Put on one zero, their energies agreed within 0.13 meV per atom in nine of ten, but about one magnetic run in fifty ended in another state."}, "notes": ["A learned potential took the relaxation's first steps, and DFT finished it. No distortion of lower symmetry was looked for, except any that an order of spins or orbitals brings, so the crystal may be unstable against one.", "The hull is built from a list of measured and predicted phases of these elements, in the same method. Most of those were relaxed by a learned potential and then loosely by DFT, which in a few left the potential's cell as it was.", "In our tests the cohesive energies of 22 transition metals missed by 0.4 eV per atom on average, and a compound carries its elements' errors in proportion.", "The states at the Fermi level are averaged over about 0.1 eV.", "Our list of phases has no other structure of this formula, so none was compared.", "r²SCAN puts the magnetic metals Cr, Fe and Co too low in energy beside many of their compounds, so one that has been made can seem unstable, most of all where that element is among its competing phases. In our tests, the formation energies of CoSb, Co₂P, Zr₂Co, HfCo₂, FeGe, FeSi and Cr₃Si lay about 0.1 to 0.2 eV per atom above measured ones, but those of Pt's alloys with Cr or Fe (CrPt₃, FePt, FePt₃ and Fe₃Pt) lay about as far below.", "r²SCAN can give a metal moments that are too large, or that the real one lacks, and can choose the wrong order."], "values": {"formation_energy_eV_per_atom": -0.077, "energy_above_hull_meV_per_atom": 73, "cohesive_energy_eV_per_atom": 3.41, "band_gap_eV": 0.0, "states_at_fermi_level_per_eV_per_atom": 0.28, "unenhanced_sommerfeld_coefficient_mJ_per_K2_per_mol_of_atoms": 0.65, "density_g_per_cm3": 8.19, "volume_Å3_per_atom": 12.31, "magnetic_order": "ferromagnetic", "kind_of_order_is_decided_in_this_method": true, "net_moment_μB_per_formula_unit": 5.08, "dimensions_of_bonding": 3, "is_polar": false, "nearest_neighbours_Å": {"Co–Zn": 2.52, "Mn–Co": 2.52, "Mn–Cu": 2.52}, "neighbours": {"Mn": "4 Co at 2.52 Å, 4 Cu at 2.52 Å and 6 Zn at 2.91 Å", "Co": "4 Mn at 2.52 Å, 4 Zn at 2.52 Å and 6 Cu at 2.91 Å", "Cu": "4 Mn at 2.52 Å, 4 Zn at 2.52 Å and 6 Co at 2.91 Å", "Zn": "4 Co at 2.52 Å, 4 Cu at 2.52 Å and 6 Mn at 2.91 Å"}, "lowest_mixture_of_other_formulas": [{"formula": "Cu5Zn8", "space_group": "I-43m", "share_of_atoms": 0.342, "formation_energy_eV_per_atom": -0.126, "structure_is_from": "the Materials Project"}, {"formula": "MnCo2", "space_group": "Cmmm", "share_of_atoms": 0.25, "formation_energy_eV_per_atom": -0.151, "structure_is_from": "our own calculations"}, {"formula": "Mn2Co", "space_group": "I4/mmm", "share_of_atoms": 0.25, "formation_energy_eV_per_atom": -0.227, "structure_is_from": "our own calculations"}, {"formula": "Cu3Zn", "space_group": "Pm-3m", "share_of_atoms": 0.158, "formation_energy_eV_per_atom": -0.076, "structure_is_by_analogy": true}], "energy_above_that_mixture_meV_per_atom": 73}, "structure": {"cell": {"a": 5.818}, "sites": [["Mn", "4a", 0, 0, 0], ["Co", "4c", 0.25, 0.25, 0.25], ["Cu", "4d", 0.75, 0.75, 0.75], ["Zn", "4b", 0.5, 0.5, 0.5]], "relaxed_in": "r²SCAN", "before_relaxation": {"source": "a calculated one from the Open Quantum Materials Database", "space_group": "F-43m", "cell": {"a": 5.797}, "sites": [["Mn", "4a", 0, 0, 0], ["Co", "4c", 0.25, 0.25, 0.25], ["Cu", "4d", 0.75, 0.75, 0.75], ["Zn", "4b", 0.5, 0.5, 0.5]]}}, "notes_on_the_results": {"notes": ["The formation energy is relative to antiferromagnetic δ-Mn (lower in r²SCAN than its usual form), ferromagnetic fcc Co (lower in r²SCAN than its usual form), fcc Cu and hcp Zn."]}, "run_times": {"relaxation_and_ground_state": ["The learned potential PET-OMat, first guess at the structure, which DFT may not use (4 atoms): 8 s on 4 vCPUs (AMD EPYC).", "r²SCAN single point, 7 runs (spin-polarised): from 7 s (4 atoms, 6×6×6 k-mesh) to 39 s (8 atoms, 864 k-points) on 4 vCPUs (Intel Xeon), summing to 2.5 min.", "r²SCAN single point, 4 runs (16 atoms, 256 k-points, spin-polarised, light settings): 13 to 52 s each on 16 vCPUs, summing to 94 s.", "r²SCAN relaxation (4 atoms, 9×9×9 k-mesh, spin-polarised, 5 steps): 17 s on 4 vCPUs (Intel Xeon).", "r²SCAN relaxation, 3 runs (spin-polarised): from 11 s (8 atoms, 500 k-points, 5 steps) to 15 s (8 atoms, 500 k-points, 6 steps) on 16 vCPUs (AMD EPYC), summing to 39 s.", "r²SCAN single point with band energies (4 atoms, 16×16×16 k-mesh, bands at 145 k-points, spin-polarised): 48 s on 4 vCPUs (Intel Xeon).", "Together these used 50 vCPU-minutes."]}}